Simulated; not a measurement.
{"formula": "LiNdTi2O6", "space_group": "Pmc2_1", "property": "spontaneous polarisation and its reversal", "method": {"name": "r²SCAN, by the Berry phase along a path from a relaxed non-polar structure, at 0 K", "program": "Our DFT code, with our own scripts for that structure, the path, the branch and the barrier", "known_error": "In our tests on 22 ferroelectric phases, the polarisation at 0 K was typically 28% from the one measured at finite temperature and usually too high, by half or more in all five with barriers under 5 meV per atom. At worst it was 6.6 times the measured one in SrBi₂Ta₂O₉ and 3.5 times in Sn₂P₂S₆, or 1.9 and 2.3 times other published values, which we took up only after seeing those misses. No measurement tests the barrier or the field."}, "notes": ["The polarisation is the change from the reference, a non-polar structure halfway to the reversed crystal, on the one branch that the Berry phase follows over 7 points of a path from there to the crystal, which are interpolated and not relaxed. It is the charge that this route carries, and one that moves other atoms, or turns whole molecules, can give another size or the opposite sign.", "The reference was relaxed with its symmetry held, and is given with its own axes, origin and order of sites.", "The reference is the top of the path. Another route could be easier.", "The ideal field comes from the path's steepest slope of the energy against the polarisation, with the whole crystal turning over at once. Real crystals switch at far lower fields, by moving the walls between domains, if they don't break down first.", "Of six far references that were found, DFT was given only the two that a learned potential, PET-OMat, chose after relaxing each itself. No value here is the potential's.", "References were sought only in the crystal's primitive cell. An antipolar order that needs a larger cell wasn't tried, and could lie far lower, even below the crystal.", "The tests that give the known error had no compound of Nd.", "The remaining notes are on the crystal's structure and ground state.", "Nd is calculated as trivalent, with its 4f electrons held in the core, so their moment and levels are left out. Its PAW file is pslibrary's, regenerated with an added f projector that was set by agreement with VASP.", "The gap in r²SCAN is usually too narrow, but the 4f levels that are left out, above all Pr's and Tb's, can really lie inside a wide gap, and make the real one narrower still."], "caution": "Some of these results are doubtful; see the notes after them.", "structure": {"cell": {"a": 7.62, "b": 5.329, "c": 5.54}, "sites": [["Li", "2a", 0, 0.2106, 0], ["Nd", "2b", 0.5, 0.2354, 0.0782], ["Ti", "4c", 0.2332, 0.2619, 0.6006], ["O", "2a", 0, 0.1521, 0.6319], ["O", "2b", 0.5, 0.3257, 0.647], ["O", "4c", 0.2135, 0.4439, 0.9342], ["O", "4c", 0.2976, 0.0398, 0.3548]], "relaxed_in": "r²SCAN", "starting_structure": "a calculated one from the Materials Project"}, "values": {"spontaneous_polarisation_μC_per_cm2": 68.1, "switching_barrier_upper_bound_meV_per_atom": 34.6, "polar_well_depth_upper_bound_meV_per_atom": 34.6, "ideal_switching_field_upper_bound_MV_per_cm": 11.2, "its_components_along_the_axes_μC_per_cm2": {"c": -68.1}, "quanta_between_branches_μC_per_cm2": {"c": 39.5}, "shifts_along_the_polarisation_Å": {"Li": 0.79, "Nd": 0.36, "Ti": 0.23, "O1": 0.06, "O2": -0.02, "O3": -0.23, "O4": 0.21}, "reference_band_gap_eV": 2.63, "reference_energy_above_the_crystal_meV_per_atom": 34.6, "reference_structure": {"space_group": "Pmma", "cell": {"a": 5.408, "b": 7.627, "c": 5.363}, "sites": [["Li", "2e", 0.25, 0, 0.2237], ["Nd", "2f", 0.25, 0.5, 0.2563], ["Ti", "4k", 0.25, 0.2292, 0.7473], ["O", "2e", 0.25, 0, 0.6287], ["O", "2f", 0.25, 0.5, 0.8259], ["O", "4g", 0, 0.2037, 0], ["O", "4h", 0, 0.3021, 0.5]]}}, "ground_state": {"method": "r²SCAN", "program": "our DFT code", "energy_above_hull_meV_per_atom": 13, "magnetic_order_without_4f_moments": "none"}, "notes_on_the_results": {"notes": ["The shifts of the crystal's sites run from the reference to the crystal, and are measured from the mean of the O atoms. The largest shift in any direction is 0.87 Å, of Li.", "The path has a gap at every point that was calculated.", "Another reference, in space group P4/mbm, lies 75.8 meV per atom above the crystal. Its unrelaxed path's barrier is 75.8 meV per atom. It gives the same polarisation.", "Another reference, in space group Pmma, lies 132 meV per atom above the crystal. Its unrelaxed path's barrier is 132 meV per atom. By that route the polarisation would be 10.8 μC/cm² along +c, since other atoms end in other places, and so more or less charge is carried across the crystal.", "The search went on to far references, which take a large shear, or a shift of over 1.2 Å for some atom or 0.56 Å as a root mean square. Their paths' values are printed only for comparison, since a real crystal may well not switch by so long a route.", "A far one, in space group P4/mbm, lies 75.8 meV per atom above the crystal. Its unrelaxed path's barrier is 278 meV per atom, and it carries 89.8 μC/cm².", "A far one, in space group P2_1/c, lies 81.5 meV per atom above the crystal. Its unrelaxed path's barrier is 454 meV per atom, and it carries 89.8 μC/cm²."]}, "run_times": {"this_property": ["Our DFT code, r²SCAN relaxation, 4 runs (20 atoms, 36 k-points): from 19 s (8 steps) to 32 s (11 steps) on 4 vCPUs (AMD EPYC), summing to 92 s.", "Our DFT code, r²SCAN relaxation, 2 runs (20 atoms, 36 k-points): 7 s (2 steps) and 13 s (10 steps) on 16 vCPUs (AMD EPYC).", "Our DFT code, r²SCAN single point, 4 runs (20 atoms): from 17 s (245 k-points) to 23 s (200 k-points) on 4 vCPUs (AMD EPYC), summing to 78 s.", "Our DFT code, r²SCAN single point (20 atoms, 168 k-points): 11 s on 16 vCPUs (AMD EPYC).", "Our DFT code, r²SCAN single point with band energies, 3 runs (20 atoms, 36 k-points): from 7 s (bands at 102 k-points) to 8 s (bands at 73 k-points) on 16 vCPUs (AMD EPYC), summing to 23 s.", "Our DFT code, r²SCAN single point with band energies, 7 runs (20 atoms, 36 k-points): from 8 s (bands at 3 k-points) to 20 s (bands at 21 k-points) on 4 vCPUs (AMD EPYC), summing to 92 s.", "Our DFT code, r²SCAN single point with Berry-phase polarisation, 39 runs (20 atoms, 100 k-points): 34 to 83 s each on 4 vCPUs (AMD EPYC), summing to 40 min.", "The learned potential PET-OMat, screening of polarisation-switching paths (20 atoms, 6 paths): 38 s on 4 vCPUs (AMD EPYC).", "Together these used 3.2 vCPU-hours."]}}